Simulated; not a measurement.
{"material": "amorphous Ti₀.₇Hf₀.₃O₂ on Si", "family": "amorphous insulators on silicon, germanium and other cubic channels", "design": {"channel": "Si", "host": "Ti", "guest": "Hf", "share": 0.3, "nitrogen": 0}, "what": "band alignment of amorphous Ti₀.₇Hf₀.₃O₂ and Si(001), as the mean of 10 stacks", "method": "A stack is periodic, with two abrupt interfaces on Si(001), and has no native oxide, interlayer or hydrogen. No fixed charge is added. The insulator has just enough extra anions to take the electrons of the faces' cut bonds. The insulator was melted and quenched between the faces by the learned potential PET-MAD, with every mass set to 25 u, under restraints that keep the channel whole, its back bonds free of anions, the anions apart and the film unpolarised. Then r²SCAN relaxed it for up to about eight steps at one k-point, with the channel's inner planes held, and lined up the two sides by the potentials at their atoms. The insulator's edges are medians over 6 cells of the glass alone, which PET-MAD quenched and r²SCAN relaxed. They are from PBE0 with 1/ε∞ of exact exchange, in one snapshot of PET-MAD's zero-point and 300 K vibrations. The channel's edges are HSE06's at r²SCAN's lattice, with the valence edge raised as spin–orbit coupling raises r²SCAN's. The code is our DFT code, but for the channel's lattice and spin–orbit shift and the glass's ε∞, which are VASP's. VASP is version 6.6.1, in our patched build r9 for the channel, and our patched build r10 for the permittivity. Stacks and cells of the glass are tested by their structures, with limits of our own, and those that fail are left out of the means. A stack fails if no chain of bonds leads through its insulator, if it holds a molecule of N₂, or if it partly crystallised. A cell of the glass fails for either of the last two reasons, and also counts as partly crystallised if neighbouring cations' bond-order vectors q₆ overlap by over 0.5 on average. One with a bond between two anions is also run in r²SCAN on 2×2×2 k-points, and fails unless it has a gap of at least 0.5 eV there. Any that fail several tests are counted under only one. The method's own check against measurements was made without these tests. In 4 of the 6 cells of the glass that count, the conduction edge passes over a different number of empty levels in the snapshot than at rest, so its shift with the vibrations is partly a change of level. PET-MAD gives forces in two ways, as the gradient of its energy and by a quicker direct prediction, which needn't agree with it. The glass alone was quenched with the gradient. The stacks, and the glasses in the method's own check against measurements, were quenched with the direct forces. On average, the middles of the stacks' films are 96% as dense as the glass. The optical permittivity is from r²SCAN in VASP.", "check_against_measurements": {"summary": "This method failed its check, against internal photoemission from one group on 12 channels and photoemission from seven groups on silicon. Between channels, a change in the insulator's conduction edge over the channel's valence edge was 0.68 eV off (root mean square), where 0.5 was allowed and predicting no change gives 0.70. A change of insulator was 0.69 eV off for electrons, against 0.64, and 0.87 for holes, against 0.92. Without silica, both were about twice as far off as predicting no change. Against internal photoemission, the conduction edges of insulators other than silica lay 0.5 eV too low on silicon, on average, and 0.5 eV too high on germanium. Barriers for holes were 0.7 eV too high on average, and Al₂O₃'s and HfO₂'s on silicon 0.9 to 2.3 eV too high. Nine of the alloy channels weren't compared, SiGe among them. The channel's gap, which the barrier for electrons subtracts, is unchecked, as are the density, the permittivity and the bonds.", "properties": {}}, "caveats": ["The potential feels no long-range field, and it sets where the ions near the interface end up, and so the interface's dipole. Melting eight pairs again in r²SCAN moved their mean barriers by up to 0.7 eV, and the standard errors leave that out.", "A stack has a gap if r²SCAN gives it over 0.3 eV at its one k-point. The others are averaged in, and the mean is unsound if they are the majority.", "By our own rule, a cell is partly crystallised if its cations' strongest Bragg peak is over half a perfect crystal's. Glassy ones have 0.15 to 0.4 of it, and some lie between.", "The hybrid's gaps of these glasses can miss those of real films by about 2 eV either way. Silica's is 9.9 eV against a measured 8.9 (Afanas'ev and Stesmans, 2000)."], "against_photoemission": "This very pair wasn't compared. In the check's TiO₂ on Si, the barrier for holes is 1.13 eV above one group's measured value. This design may miss by another amount.", "percent_of_stacks_with_a_gap": 60.0, "channel_gap_ev": 1.117, "values": {"electron_barrier_ev": 0.347, "hole_barrier_ev": 3.507, "insulator_gap_ev": 4.971, "density_g_cm3": 4.977, "optical_permittivity": 4.516}, "standard_errors_of_sampling": {"electron_barrier_ev": 0.08, "hole_barrier_ev": 0.093, "insulator_gap_ev": 0.092, "density_g_cm3": 0.068, "optical_permittivity": 0.079}, "standard_deviation_between_stacks_ev": 0.224, "with_the_glass_edges_from": {"r2scan": {"electron_barrier_ev": -0.467, "hole_barrier_ev": 2.752}, "hse06": {"electron_barrier_ev": 0.065, "hole_barrier_ev": 3.402}, "dielectric_dependent_pbe0_at_rest": {"electron_barrier_ev": 0.317, "hole_barrier_ev": 3.652}}, "tests_of_the_structures": {"stacks": {"calculated": 10, "passed": 10}, "cells_of_the_glass": {"calculated": 6, "passed": 6}}, "definitions": "The barrier for holes is the channel's valence edge less the insulator's, and that for electrons is the insulator's conduction edge less the channel's. By our own rule, the glass's valence edge passes over one filled level for every 20 anions, which in oxides usually puts it 0.2 to 0.7 eV under the highest, and with nitrogen can put it further. Its conduction edge passes over up to as many empty levels that are spread over fewer than ten atoms.", "run_times": ["r²SCAN and HSE06 on the channel's crystal in our DFT code (8 atoms): 26 s on 16 vCPUs (Intel Xeon).", "melt and quench of the insulator on the channel with PET-MAD, 10 runs (215 atoms): 969 to 2,404 s each on 16 vCPUs (AMD EPYC).", "r²SCAN relaxation of the stack in our DFT code, 10 runs (215 atoms): 167 to 380 s each on 16 vCPUs (AMD EPYC, Intel Xeon).", "melt, quench and vibrations of the glass with PET-MAD, on its energy's gradient, 6 runs (102 atoms): 4,078 to 4,319 s each on 4 vCPUs (AMD EPYC).", "r²SCAN relaxation of the glass in our DFT code, 6 runs (102 atoms): 180 to 432 s each on 16 vCPUs (AMD EPYC).", "levels of the glass in our DFT code, once with HSE06 and twice with dielectric-dependent PBE0, 6 runs (102 atoms): 377 to 1,117 s each on 16 vCPUs (AMD EPYC, Intel Xeon)."]}